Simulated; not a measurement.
{"material": "amorphous Ta₅₂Al₄₈ oxide", "family": "optical oxide films and glasses", "design": {"base": "Ta", "second": "Al", "second_percent": 48, "third": null, "third_percent": 0, "fourth": null, "fourth_percent": 0}, "nominal_atomic_percent": {"Al": 15.89, "O": 66.89, "Ta": 17.22}, "method": "The learned potential PET-MAD-S 1.6 cooled 6 melts of about 103 atoms (starting temperature 3900 to 4500 K) at 87 to 99 K/ps, with its pressure corrected to DFT's, to 45% of their starting temperature, and then to 300 K in a few ps. r²SCAN+rVV10 then relaxed each glass's atoms and volume at 0 K. Springs kept the hot anions from pairing. So fast a quench leaves more disorder than a real glass has, and the composition may really crystallise or unmix. VASP then calculated the cells in r²SCAN+rVV10 at one k-point, without spin. A cell counts as relaxed if no force is over 0.15 eV/Å. A learned potential proposes how the ions follow a strain or a field, and directions in which it slides are pinned. That can leave one cell's modulus a fifth too high. The moduli are Voigt's averages, an upper bound. Neighbours are counted within 1.32 times the cation's usual distance to its three nearest anions, and their means are over the cations. The mean bond length averages each kind of bond's median. The formation energy is from the elements' crystals and molecules, whose runs had their own cutoff and k-meshes, with no correction. The electrons' responses are plain r²SCAN's. The spectrum is of independent electrons on a finer mesh, with the empty bands raised by HSE06's shift. Tauc's line is fitted where α is 30,000 to 200,000 per cm, and no gap is given where it ends well below the cells' lowest transitions. The index is at 633 nm, from ε∞ in a finite field, with that spectrum's dispersion.", "check_against_measurements": {"summary": "Against measurements on dense films and bulk glasses of oxides and oxynitrides, this method's mean error, and its root-mean-square error in a change, were: density 1% low and 5% (45 cases); Young's modulus 18% low and 21% (29 cases); index 1% high and 3% (34 cases); dielectric constant κ 3% low and 37% (76 cases); Tauc gap 13% low and 23% (31 cases, and 1 with no value). Over amorphous materials of all sorts, they were 1% high and 2% for 50 bond lengths, and 1% high and 13% for 53 coordination numbers. No formation energy or thermal conductivity was compared.", "properties": {"density": {"bar": "met", "least_change_taken_as_resolved": "12%"}, "Young's modulus": {"bar": "missed, with an error in a change of 21% (23% among films), against a bar of 11% and 64% for predicting no change", "least_change_taken_as_resolved": "26%"}, "refractive index": {"bar": "missed, with an error in a change of 4.1% among films, against a bar of 3.5% and 19% for predicting no change", "least_change_taken_as_resolved": "7%"}, "dielectric constant κ": {"bar": "missed, with an error in a change of 37% (45% among films), against a bar of 15% and 90% for predicting no change", "least_change_taken_as_resolved": "57%"}, "Tauc gap": {"bar": "missed, with an error in a change of 23%, against a bar of 9% and 39% for predicting no change", "least_change_taken_as_resolved": "26%"}, "mean bond length": {"bar": "missed, with an error in a change of 2.7% among films, against a bar of 2% and 22% for predicting no change", "least_change_taken_as_resolved": "4%"}, "mean coordination number": {"bar": "missed, with an error in a change of 13% (15% among films), against a bar of 10% and 69% for predicting no change", "least_change_taken_as_resolved": "17%"}}}, "density_g_per_cm3": {"mean": 6.095, "standard_error": 0.064, "cells": 6}, "youngs_modulus_gpa": {"mean": 119.93, "standard_error": 4.816, "cells": 6}, "refractive_index": {"mean": 1.919, "standard_error": 0.01, "cells": 4}, "static_dielectric_constant": {"mean": 12.702, "standard_error": 0.576, "cells": 4}, "tauc_gap_ev": {"mean": 4.883, "standard_error": 0.052, "cells": 4}, "mean_coordination": {"mean": 5.221, "standard_error": 0.054, "cells": 6}, "mean_bond_length_angstrom": {"mean": 1.906, "standard_error": 0.007, "cells": 6}, "formation_energy_ev_per_atom": {"mean": -3.094, "standard_error": 0.004, "cells": 6}, "reuss_lower_bound_on_youngs_modulus_gpa": 110.87, "neighbours": {"Al": {"O": {"number": 4.622, "median_distance_angstrom": 1.809}}, "O": {"Al": {"number": 1.1, "median_distance_angstrom": 1.809}, "Ta": {"number": 1.485, "median_distance_angstrom": 1.979}}, "Ta": {"O": {"number": 5.774, "median_distance_angstrom": 1.979}}}, "spectrum": {"note": "Near and below the gap it includes the defect states that so fast a quench leaves.", "photon_energy_ev": [3.9, 4.4, 4.9, 5.4, 5.9, 6.4, 6.9, 7.4, 7.9], "epsilon_2": [0.0, 0.0, 0.047, 0.402, 1.526, 2.745, 3.664, 4.07, 3.88]}, "notes_on_the_results": {"remarks": ["HSE06's highest filled and lowest empty levels at Γ, which may be a defect's, lie 4.82, 4.63, 4.76, 4.74 eV apart in the cells. It puts the six levels on each side of the gap 1.11 eV further apart, on average, than r²SCAN does.", "Tauc's line is fitted to the cells' mean r²SCAN spectrum of independent electrons, raised by that much, where α is 30,000 to 200,000 cm⁻¹. α first reaches 10,000 cm⁻¹ at 5.00 eV and 100,000 cm⁻¹ at 5.65 eV.", "The cells' own indices are 1.930, 1.934, 1.891, 1.919, and those cells' mean density is 6.035 g/cm³."]}, "run_times": ["melt and quench on the learned potential PET-MAD-S 1.6 (with VASP's single points, to correct its pressure), 6 runs (102 to 103 atoms): 5,646 to 7,808 s each on 4 vCPUs (AMD EPYC).", "r²SCAN+rVV10 relaxation in VASP, 6 runs (102 to 103 atoms): 384 to 3,639 s each on 16 vCPUs (AMD EPYC, Intel Xeon).", "r²SCAN response to a field in VASP, 4 runs (102 to 103 atoms): 899 to 1,480 s each on 16 vCPUs (AMD EPYC, Intel Xeon).", "r²SCAN+rVV10 force constants in VASP, 4 runs (102 to 103 atoms): 444 to 668 s each on 16 vCPUs (AMD EPYC, Intel Xeon).", "r²SCAN+rVV10 elastic constants in VASP, 6 runs (102 to 103 atoms): 708 to 1,520 s each on 16 vCPUs (AMD EPYC, Intel Xeon).", "HSE06 levels in VASP, 4 runs (102 to 103 atoms): 190 to 359 s each on 16 vCPUs (Intel Xeon).", "r²SCAN optical spectrum in VASP, 4 runs (102 to 103 atoms): 437 to 1,013 s each on 16 vCPUs (AMD EPYC, Intel Xeon)."]}